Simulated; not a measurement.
{"step": "CH3CH2OH* → CH3CHOH* + H*", "covered_by": "acac*, 4 in the cell, or 2.3 a nm²", "abbreviations": {"acac": "acetylacetonate, C5H7O2"}, "face": "Mo(110)", "about": "Part of a network of reactions for the thermal atomic layer deposition of Mo on itself. The slab was cut from the crystal at rev-vdW-DF2's lattice (a = 3.149 Å), and is 6.7 Å thick, with its lowest 50% of atoms held. In rev-vdW-DF2's tests of this slab with Cl, CO and an adatom, a finer k-mesh than the energies' moved an energy of adsorption by up to 0.03 eV (1.5%), a wider cell (where the site was the same) by 0.02 eV (0.8%), and more held layers by 0.02 eV (0.9%), where the percentages are of those energies' mean size. ", "method": "Plane-wave PAW DFT in our DFT code. rev-vdW-DF2 made the structures and vibrations, from starts that learned potentials proposed, and r²SCAN+rVV10, optB88-vdW and RPBE are single points on those structures. optB88-vdW is close kin to rev-vdW-DF2, so their agreement shows little. RPBE has no dispersion, so it binds large fragments too weakly, to the slab and to each other. A star marks what is adsorbed. Energies are electronic, with no zero-point energy unless they say so. PET-MAD ran with D3 dispersion. The slab is Mo100, with its lowest 50 atoms held, in a cell of 1.75 nm² by 25 Å, with a dipole correction. Its k-mesh is 2×2 shifted for structures and 3×3 for energies, which are extrapolated from a Gaussian smearing of 0.2 eV. Each energy had a search for lower electronic states. rev-vdW-DF2's also tested for a magnet, and the other methods have spin only where it found one. In a bond or a structure the slab's atoms are marked (s) and the layer's (l), and z is from the slab's highest atom under the layer alone. Atoms count as bonded within 1.22 times the sum of their covalent radii plus 0.1 Å, and hollows of different stacking aren't told apart. Wavenumbers are with the slab held still, so by the reduced mass the stretch of a bond to one of its atoms is too low, by up to about half where that atom is much the lighter. The layer is held still too, so the stretch of a heavy atom's bond to one of its light atoms can be several times too low. The layer's copies are spectators, and whatever the equation names is added to them. Every structure has that same count, which stay whole on the slab but are arranged anew, and its energy is taken against the layer alone, as its own search arranged it, which needn't be the lowest way. What is added can squeeze the spectators into the rest of a small cell, which can cost more than on a wide face at this coverage. Only a metal atom that is added, bare or in a complex, may bond to spectators, and not if one of its ligands is their like. Any other bond to one counts as another species, and so as another step. Whether such a layer would form, or last at a process's temperature, isn't tested here. Each reactant and product is at its lowest found, in a cell of its own with the whole layer.", "the_layer_alone_in_rev-vdW-DF2": {"copies_by_their_bonds": {"C to 1 Mo (×2); C to 2 Mo; O to 2 Mo (×2)": 3, "C to 2 Mo (×3); O to 2 Mo; O to 3 Mo": 1}}, "search": "The learned potential PET-MAD began 18 scans and 40 guesses with the bonds half made, tried tops in 64 further arrangements of the spectators, and refined the lowest. DFT tried 3 of its lowest paths, and a lower one may exist. Moves between sites, of the spectators too, are taken to be faster than the step.", "known_errors": ["Against 15 barriers of small molecules on Ru, Rh, Ir and NiAl, derived from measurements (three are those of functionals that match molecular beams, one of them RPBE), the mean absolute error was 0.41 eV (46% of the mean size) in rev-vdW-DF2, 0.50 (55%) in r²SCAN+rVV10, 0.35 (39%) in optB88-vdW and 0.16 (18%) in RPBE. On average rev-vdW-DF2 put the 7 from the gas 0.56 eV (77%) too low, the 5 splittings on the surface 0.29 eV (31%) too low and the 3 recombinations 0.28 eV (22%) too high. In rev-vdW-DF2, 29 differences between them of over 0.2 eV (0.87 on average) were 58% off, and 86% had the right sign. So rev-vdW-DF2 missed our pass mark (0.2 eV and 25%, with differences under 50% off and 85% right in sign). RPBE met it. Trends between faces are barely tested. No measured case had a halogen, a precursor or a large ligand, or was on Mo or a silicide.", "That check is of clean faces. Among spectators only two values were checked, water's binding among O on Ru and CO's barrier to burning among O on Rh (with 0.44 of a layer, against the measured 0.5), and the mean absolute error was 0.18 eV (20% of the mean size) in rev-vdW-DF2, 0.33 (37%) in r²SCAN+rVV10, 0.18 (21%) in optB88-vdW and 0.27 (30%) in RPBE. These are too few for a pass.", "A lower arrangement may exist. A fragment that is no step's reactant has seldom had such a start.", "Of 161 random states and tops on covered faces, a search twice as long from another seed found one lower by over 0.1 eV for 29 (18%), by 1.12 eV at most, and only a higher one for 25. It found one for 1 of the 2 that had none.", "In 14 random cases with no spin in the narrower cells, VASP's r²SCAN+rVV10 gave the saddles' heights over their two ends within 0.008 eV of this program's on average (1.0% of their mean size), and 0.04 eV at worst."], "outcome": "The top is a saddle that was converged on DFT's forces, with a negative curvature along its mode. DFT relaxations from its two sides gave the structures before and after it. Those could stop at 0.05 eV/Å, so either may be a shelf and no true minimum.", "top_above_the_reactants_eV": {"covered": {"rev-vdW-DF2": 1.06, "r²SCAN+rVV10": 1.07, "optB88-vdW": 1.15, "RPBE": 1.3, "range": "0.24 eV, 21% of their mean size (0.09 eV without RPBE)"}, "clean": {"rev-vdW-DF2": 0.66, "r²SCAN+rVV10": 0.69, "optB88-vdW": 0.74, "RPBE": 0.78}}, "top_above_the_free_molecule_eV": {"covered": {"rev-vdW-DF2": 0.14, "r²SCAN+rVV10": -0.08, "optB88-vdW": 0.24, "RPBE": 1.48, "range": "1.56 eV, 322% of their mean size (0.32 eV without RPBE)", "signs": "differ"}, "clean": {"rev-vdW-DF2": -0.27, "r²SCAN+rVV10": -0.38, "optB88-vdW": -0.22, "RPBE": 0.65}}, "top_above_the_products_eV": {"covered": {"rev-vdW-DF2": 1.07, "r²SCAN+rVV10": 1.36, "optB88-vdW": 0.88, "RPBE": 0.82, "range": "0.54 eV, 52% of their mean size (0.48 eV without RPBE)"}, "clean": {"rev-vdW-DF2": 1.12, "r²SCAN+rVV10": 1.24, "optB88-vdW": 1.12, "RPBE": 1.01}}, "reaction_energy_eV": {"covered": {"rev-vdW-DF2": -0.02, "r²SCAN+rVV10": -0.29, "optB88-vdW": 0.27, "RPBE": 0.48, "range": "0.77 eV, 291% of their mean size (0.56 eV without RPBE)", "signs": "differ"}, "clean": {"rev-vdW-DF2": -0.47, "r²SCAN+rVV10": -0.54, "optB88-vdW": -0.39, "RPBE": -0.23}}, "rise_of_the_top_from_the_clean_face_eV": {"rev-vdW-DF2": 0.4, "r²SCAN+rVV10": 0.3, "optB88-vdW": 0.46, "RPBE": 0.84, "range": "0.54 eV, 108% of their mean size (0.16 eV without RPBE)", "signs": "agree"}, "rates": {"about": "By transition-state theory, at kT/h over the highest in free energy of the top and the two sides, with no tunnelling, diffusion or count of equivalent paths. Where two fragments meet, a constant is per site, and is to be multiplied by both coverages. The adsorbate's atoms vibrate harmonically on a rigid slab, with imaginary modes and those under 50 cm⁻¹ raised to that, which understates the entropy of what is loosely bound. They leave out the layer's own vibrations and the entropy of its arrangements.", "°C": [200, 300, 400], "forward": {"rev-vdW-DF2_zero_point_change_to_the_top_eV": -0.19, "rev-vdW-DF2_prefactor_over_the_top_at_300_°C_per_s": "1.5e+12", "log10_rate_constant_per_s": {"rev-vdW-DF2": [2.8, 4.5, 5.7], "r²SCAN+rVV10": [2.7, 4.4, 5.6], "optB88-vdW": [1.8, 3.7, 5.0], "RPBE": [0.2, 2.3, 3.9], "range": [2.6, 2.2, 1.8], "range_without_RPBE": [1.0, 0.8, 0.7]}}, "backward": {"rev-vdW-DF2_zero_point_change_to_the_top_eV": 0.01, "rev-vdW-DF2_prefactor_over_the_top_at_300_°C_per_s": "8.4e+12", "log10_rate_constant_per_s": {"rev-vdW-DF2": [1.3, 3.4, 4.8], "r²SCAN+rVV10": [-1.7, 0.9, 2.7], "optB88-vdW": [3.4, 5.1, 6.3], "RPBE": [4.0, 5.6, 6.7], "range": [5.7, 4.7, 4.0], "range_without_RPBE": [5.1, 4.2, 3.6]}}, "from_the_gas": {"about": "Of an ideal gas that is trapped at every collision, and then either leaves or takes this step, on 15 sites a nm². It assumes a free way to where the path begins, which may be a ready hole in the layer, so the real chance may be orders of magnitude lower.", "collisions_per_site_and_s_at_10_Pa": [12000.0, 11000.0, 10000.0], "log10_chance_per_collision_if_the_way_in_is_free": {"rev-vdW-DF2": [-5.2, -5.0, -4.9], "r²SCAN+rVV10": [-2.9, -3.1, -3.2], "optB88-vdW": [-6.3, -5.9, -5.6], "RPBE": [-19.5, -16.9, -15.0], "range": [16.6, 13.8, 11.8], "range_without_RPBE": [3.4, 2.8, 2.4]}}}, "in_rev-vdW-DF2": {"apart": {"CH3CH2OH*": "O to 1 Mo", "CH3CHOH*": "C to 2 Mo; H to 1 Mo; O to 1 Mo", "H*": "H to 3 Mo"}, "along_the_path": {"before": {"eV_against_the_top_on_the_structures_mesh": -1.05, "parting_C5–H7_Å": 1.1, "bonded": "O to 1 Mo"}, "top": {"eV_against_the_top_on_the_structures_mesh": 0.0, "parting_C5–H7_Å": 1.56, "bonded": "C to 1 Mo; H to 1 Mo; O to 1 Mo"}, "after": {"eV_against_the_top_on_the_structures_mesh": -0.8, "parting_C5–H7_Å": 2.83, "bonded": "C to 2 Mo; H to 3 Mo; O to 1 Mo"}}, "at_the_top": {"bonds_to_the_slab_Å": {"C5–Mo(s)": [2.5], "H7–Mo(s)": [1.81], "O8–Mo(s)": [2.25]}, "own_bonds_Å": {"C1–H2": 1.1, "C1–H3": 1.1, "C1–H4": 1.1, "C1–C5": 1.52, "C5–H6": 1.1, "C5–O8": 1.47, "O8–H9": 0.98}, "bader_charge_e": -0.37, "bader_charges_e": {"C1": 0.01, "H2": 0.01, "H3": -0.0, "H4": 0.03, "C5": 0.23, "H6": 0.03, "H7": -0.16, "O8": -1.08, "H9": 0.57}, "work_function_eV": {"the_layer_alone": 3.74, "with_it": 3.46}, "wavenumbers_cm-1": "1018i 119 134 170 222 254 270 376 432 505 555 791 891 993 1009 1095 1206 1298 1352 1431 1441 1743 2917 2978 2997 3027 3508", "to_the_nearest_spectators_Å": ["H6–H(l) 2.31", "O8–H(l) 2.41", "H4–O(l) 2.41"], "structure_Å": "C1 0.00 0.00 3.49; H2 -1.08 0.05 3.69; H3 0.50 -0.37 4.40; H4 0.34 1.03 3.29; C5 0.30 -0.91 2.32; H6 0.01 -1.95 2.54; H7 -0.60 -0.03 1.39; O8 1.75 -0.94 2.12; H9 2.15 -0.09 2.39; Mo(s) -0.52 -1.13 -0.04; Mo(s) 2.14 -1.18 -0.09; H(l) -2.11 -2.11 3.45; H(l) 1.83 -3.07 3.25; O(l) 0.03 2.43 1.36"}}, "notes": ["Some of the clean face's values are from a cell of another width.", "In RPBE the reactant lies above the free molecule at this structure, so barriers and rates from that state mean little there."], "doubts": ["The barrier to getting through the layer from the gas has no estimate here, and may be what limits this step."], "run_times": ["a search for a fragment's layers with the learned potential PET-MAD (212 atoms): 4,289 s on 16 vCPUs (AMD EPYC).", "anneals by molecular dynamics, and relaxations with a learned potential, and not DFT (156 atoms): 136 s on one shared H100.", "relaxations with a learned potential, and not DFT (156 atoms): 3 s on one shared H100.", "rev-vdW-DF2 relaxation of a slab in our DFT code, 4 runs (156 atoms): 498 to 811 s each on 16 vCPUs (AMD EPYC).", "a run of our DFT code that needed more memory, 3 runs (156 to 165 atoms): 304 to 345 s each on 16 vCPUs (AMD EPYC).", "rev-vdW-DF2 single point on a slab in our DFT code, with a search for lower electronic states, 3 runs (156 to 165 atoms): 263 to 485 s each on 32 vCPUs (AMD EPYC).", "a search for a fragment's poses with the learned potential PET-MAD (109 atoms): 485 s on 16 vCPUs (AMD EPYC).", "a search for a step's saddles with the learned potential PET-MAD, 2 runs (109 to 165 atoms): 1,797 to 5,015 s each on 16 vCPUs (Intel Xeon).", "a search for a fragment's poses among spectators with the learned potential PET-MAD (165 atoms): 1,425 s on 16 vCPUs (Intel Xeon).", "rev-vdW-DF2 search for a saddle and its ends in our DFT code, with the learned potential PET-MAD choosing the steps (165 atoms): 2,878 s on 16 vCPUs (AMD EPYC).", "r²SCAN+rVV10 single point on a slab in our DFT code, with a search for lower electronic states, 2 runs (156 to 165 atoms): 336 to 420 s each on 16 vCPUs (AMD EPYC).", "optB88-vdW single point on a slab in our DFT code, with a search for lower electronic states, 2 runs (156 to 165 atoms): 128 to 179 s each on 16 vCPUs (AMD EPYC).", "RPBE single point on a slab in our DFT code, with a search for lower electronic states, 2 runs (156 to 165 atoms): 131 to 149 s each on 16 vCPUs (AMD EPYC, Intel Xeon).", "rev-vdW-DF2 single point on a slab in our DFT code, with a search for lower electronic states (156 atoms): 78 s on 16 vCPUs (AMD EPYC).", "rev-vdW-DF2 force constants of an adsorbate by finite differences in our DFT code, 2 runs (165 atoms): 906 to 1,987 s each on 16 vCPUs (AMD EPYC, Intel Xeon)."]}